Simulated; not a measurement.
{"material": "amorphous SiO₂/largely crystalline HfO₂ with an oxide layer of 75% Ce and 25% Ga", "family": "dipole layers between amorphous silica and largely crystalline hafnia", "design": {"dopant": "Ce", "codopant": "Ga", "share": 25}, "added_cations_1e14_per_cm2": {"Ce": 5.44, "Ga": 1.81}, "method": "Learned potentials made this structure. NEP89 quenched the two films, and PET-MAD relaxed them, and then, with every mass set to 25 u, melted the middle of the stack at 5000 K, held it at 3200 K for 4.5 ps, cooled it to 1400 K in 9 ps and then to 100 K, and relaxed it. r²SCAN at 500 eV (PAW, Γ point, dipole correction) then relaxed it for up to 12 steps, towards 0.12 eV/Å. Atoms tagged 0 stayed where the potentials put them, and those tagged 2 moved as one body. The undoped stacks' and crystalline oxides' values were calculated beforehand in the DFT code, with the same PAW files. A threshold shift is the vacuum step of a blank, which is the same stack with a layer of HfO₂, less this stack's.", "check_against_measurements": "This method missed its check: for six elements, differences between mean shifts were 0.32 V off, where 0.25 was allowed and predicting no change gives 0.44. That supports a large change's direction, and not its size. The other quantities are unchecked. No measured shift was compared for Ce. No measured shift was compared for Ga.", "limits": "There is no silicon channel, gate metal or fixed charge, and the layer was put at the interface by hand. The potentials have no explicit long-range electrostatics. PET-MAD's energies favour large dipoles more than r²SCAN's do, so it probably exaggerates differences between layers. The slab's free faces can set its gap. The melt's height is fixed by an assumed volume for each oxide, which the added thickness mostly repeats.", "note": "This is one small glass. Its step scatters from glass to glass by 0.6 to 1.2 V, depending on the layer, so only the mean of many is a prediction. A state's shares are as the DFT code divides it among the atoms, and another division would give other shares.", "zero_of_the_shifts": "The blank only adds HfO₂ to HfO₂, which should shift nothing, yet its vacuum step lies 0.26 ± 0.05 V from that of the stack with no layer, for an unknown cause. So the zero of these shifts is unsure by about that much, and those from the blank were mostly more negative than the measured ones.", "threshold_shift_of_all_cells_V": {"mean": -0.463, "standard_error": 0.065, "cells": 123, "mean_from_the_stack_with_no_layer": -0.201}, "r2SCAN": {"vacuum_step_hafnia_less_silica_eV": -2.334, "slab_gap_eV": 1.181, "highest_filled_state_shares": {"O": 0.95, "Si": 0.04, "Hf": 0.0, "Ce": 0.0, "Ga": 0.01}, "lowest_empty_state_shares": {"O": 0.05, "Si": 0.0, "Hf": 0.01, "Ce": 0.94, "Ga": 0.0}, "threshold_shift_V": 0.741, "largest_force_left_eV_per_angstrom": 0.097, "dopants": {"Ce": {"effective_coordination_number": 4.94, "oxygen_bond_angstrom": 2.227, "share_of_its_oxygens_on_Si": 0.48, "share_of_its_oxygens_on_Hf": 0.4}, "Ga": {"effective_coordination_number": 3.96, "oxygen_bond_angstrom": 1.877, "share_of_its_oxygens_on_Si": 0.62, "share_of_its_oxygens_on_Hf": 0.25}}, "Si_O_Si_bridges": 39, "oxygens_on_one_Si": 18, "O_O_bonds": 0}, "structure_from_the_learned_potentials": {"cell_angstrom": [10.5, 10.5, 29.0], "elements": "O O O Si O O Si O O Si Si Si O O Si Si O Si O Si O Si Si Si O O Si O Si O O O Si Si O O Si O O Si O O Si O O O O O O O O O O Si O Si Si O O Si O O O O O O O O Si O O O O O O O Hf Hf Hf Hf Hf Hf O Hf O Hf O O O O Hf O Hf O O O Hf O O Hf O O O O O O Hf Hf O O O O Hf Hf O O O O O O O O O O Hf O O O O O Hf Hf Hf Hf O Hf O Hf O O O O O Hf O O O O O O Ce Ga O O Ce O O Ce Ce O O Ce O Ce Ga O O", "tags": "10010000100000111011110111110010001010000100001011110011000110000111010121122221211111121222112222112211111121212121211121222121221122221212122111111111111111111111111", "positions_angstrom": [[0.394, 0.691, 11.881], [1.394, 6.51, 7.27], [8.62, 4.161, 5.013], [1.488, 3.801, 12.053], [8.257, 10.079, 8.553], [5.277, 7.773, 5.485], [3.845, 8.242, 6.053], [9.301, 0.424, 6.451], [2.551, 6.888, 11.07], [4.896, 7.31, 8.763], [1.675, 0.043, 8.638], [8.517, 4.153, 8.141], [9.757, 8.275, 7.184], [2.667, 0.768, 7.602], [0.934, 7.207, 10.93], [6.674, 1.909, 11.006], [7.198, 0.401, 11.002], [6.628, 7.547, 6.339], [4.205, 5.973, 9.353], [6.261, 10.016, 14.278], [3.951, 2.303, 9.705], [3.949, 2.842, 11.23], [4.367, 3.67, 6.056], [7.917, 7.993, 12.655], [0.787, 8.744, 11.299], [2.58, 2.549, 12.042], [10.027, 9.09, 14.497], [0.078, 6.281, 11.936], [2.022, 5.938, 5.888], [6.277, 7.185, 7.906], [8.512, 4.208, 18.165], [3.202, 4.806, 5.921], [3.911, 0.792, 6.591], [8.727, 9.536, 7.102], [6.464, 2.476, 9.492], [3.847, 7.892, 7.657], [1.566, 10.115, 11.596], [3.892, 2.138, 5.633], [4.679, 3.568, 7.645], [0.535, 7.675, 7.991], [0.061, 2.708, 6.182], [7.669, 2.874, 11.87], [7.195, 4.681, 5.683], [7.486, 8.92, 6.271], [1.434, 8.998, 8.235], [0.747, 5.16, 5.171], [3.601, 7.825, 14.247], [3.81, 9.864, 5.81], [0.253, 7.02, 9.456], [7.771, 8.127, 11.075], [6.755, 8.551, 13.71], [4.735, 10.186, 13.878], [7.202, 4.192, 7.221], [10.064, 4.243, 5.832], [10.124, 0.195, 14.687], [3.242, 5.499, 10.575], [5.148, 2.332, 8.574], [7.341, 6.294, 5.622], [0.371, 0.977, 8.437], [3.328, 9.447, 14.229], [2.457, 9.926, 12.928], [2.702, 7.331, 5.298], [9.688, 4.899, 7.284], [8.979, 2.593, 8.258], [5.714, 4.137, 5.205], [5.265, 2.127, 11.901], [4.25, 4.464, 11.358], [8.356, 4.844, 9.579], [9.943, 1.676, 7.306], [5.317, 4.942, 14.109], [5.21, 1.019, 7.587], [1.89, 4.54, 10.59], [9.947, 0.806, 23.987], [6.421, 9.872, 15.936], [0.84, 8.153, 14.434], [1.198, 3.199, 21.971], [2.95, 4.616, 22.452], [1.198, 1.954, 23.559], [8.204, 7.198, 23.562], [10.144, 5.619, 18.234], [6.45, 4.618, 22.452], [8.291, 3.344, 19.953], [1.07, 6.619, 17.209], [8.017, 7.935, 19.816], [9.891, 7.104, 19.689], [2.787, 10.267, 17.698], [6.131, 7.315, 19.521], [8.209, 8.448, 21.98], [8.171, 6.707, 17.875], [1.2, 5.727, 22.172], [9.951, 9.863, 22.465], [1.201, 8.448, 21.979], [1.183, 2.849, 19.667], [10.005, 4.454, 20.326], [9.954, 8.495, 23.942], [2.949, 8.497, 23.935], [8.199, 1.952, 23.557], [2.947, 3.249, 23.927], [5.334, 1.877, 15.518], [7.473, 8.201, 16.553], [9.948, 3.248, 23.932], [4.698, 0.478, 22.168], [9.72, 9.623, 20.334], [6.506, 4.449, 20.277], [7.963, 9.229, 18.238], [2.95, 9.496, 20.306], [4.856, 8.9, 19.724], [3.001, 6.469, 17.934], [4.701, 5.731, 22.164], [2.056, 6.724, 19.647], [6.447, 3.248, 23.923], [1.152, 9.351, 18.169], [2.947, 9.865, 22.461], [6.054, 1.226, 17.202], [2.954, 6.054, 23.98], [4.438, 5.22, 18.634], [8.201, 0.475, 22.173], [2.235, 1.496, 18.651], [5.375, 2.89, 18.079], [9.092, 8.321, 15.584], [2.949, 0.808, 23.983], [7.128, 3.859, 16.076], [1.197, 0.476, 22.174], [4.696, 3.204, 21.969], [6.449, 9.866, 22.46], [9.775, 1.872, 19.684], [6.451, 6.054, 23.98], [6.698, 9.688, 20.362], [8.205, 3.199, 21.971], [8.202, 5.728, 22.168], [8.387, 0.422, 19.356], [4.718, 3.565, 19.785], [4.698, 1.954, 23.553], [4.702, 7.201, 23.558], [9.95, 6.053, 23.984], [9.951, 4.614, 22.457], [8.786, 2.862, 14.32], [1.201, 7.2, 23.563], [0.765, 3.915, 18.089], [6.452, 8.496, 23.932], [2.841, 3.93, 20.301], [4.7, 8.453, 21.976], [6.447, 0.808, 23.981], [1.042, 8.395, 19.871], [9.177, 8.986, 13.082], [3.813, 8.266, 18.03], [2.238, 0.062, 10.174], [5.38, 8.513, 9.764], [7.047, 1.766, 19.852], [1.756, 4.671, 13.413], [9.202, 1.182, 12.868], [4.634, 6.444, 14.882], [10.424, 3.391, 11.996], [4.85, 0.031, 18.353], [6.271, 3.136, 14.128], [8.039, 6.403, 12.987], [2.871, 10.029, 15.71], [9.291, 3.033, 16.291], [1.236, 6.12, 14.93], [3.221, 5.821, 15.968], [5.992, 6.846, 16.159], [6.471, 5.168, 17.604], [8.077, 1.309, 17.439], [8.895, 4.994, 11.591], [7.09, 9.348, 9.87], [7.162, 0.76, 13.8], [9.987, 5.007, 16.027]]}, "structure_after_r2SCAN": {"cell_angstrom": [10.5, 10.5, 29.0], "elements": "O O O Si O O Si O O Si Si Si O O Si Si O Si O Si O Si Si Si O O Si O Si O O O Si Si O O Si O O Si O O Si O O O O O O O O O O Si O Si Si O O Si O O O O O O O O Si O O O O O O O Hf Hf Hf Hf Hf Hf O Hf O Hf O O O O Hf O Hf O O O Hf O O Hf O O O O O O Hf Hf O O O O Hf Hf O O O O O O O O O O Hf O O O O O Hf Hf Hf Hf O Hf O Hf O O O O O Hf O O O O O O Ce Ga O O Ce O O Ce Ce O O Ce O Ce Ga O O", "tags": "10010000100000111011110111110010001010000100001011110011000110000111010121122221211111121222112222112211111121212121211121222121221122221212122111111111111111111111111", "positions_angstrom": [[0.413, 0.698, 11.771], [1.394, 6.51, 7.27], [8.62, 4.161, 5.013], [1.477, 3.765, 11.94], [8.257, 10.079, 8.553], [5.277, 7.773, 5.485], [3.845, 8.242, 6.053], [9.301, 0.424, 6.451], [2.567, 6.844, 11.071], [4.896, 7.31, 8.763], [1.675, 0.043, 8.638], [8.517, 4.153, 8.141], [9.757, 8.275, 7.184], [2.667, 0.768, 7.602], [0.962, 7.203, 10.922], [6.665, 1.908, 10.966], [7.219, 0.411, 10.98], [6.628, 7.547, 6.339], [4.215, 5.96, 9.331], [6.281, 10.063, 14.253], [3.946, 2.276, 9.684], [3.944, 2.815, 11.197], [4.367, 3.67, 6.056], [8.004, 8.052, 12.675], [0.844, 8.739, 11.297], [2.562, 2.516, 11.977], [10.116, 9.246, 14.415], [0.121, 6.288, 11.961], [2.022, 5.938, 5.888], [6.277, 7.185, 7.906], [8.543, 4.206, 18.014], [3.202, 4.806, 5.921], [3.911, 0.792, 6.591], [8.727, 9.536, 7.102], [6.469, 2.49, 9.469], [3.847, 7.892, 7.657], [1.6, 10.13, 11.545], [3.892, 2.138, 5.633], [4.679, 3.568, 7.645], [0.535, 7.675, 7.991], [0.061, 2.708, 6.182], [7.64, 2.909, 11.799], [7.195, 4.681, 5.683], [7.486, 8.92, 6.271], [1.434, 8.998, 8.235], [0.747, 5.16, 5.171], [3.631, 7.837, 14.084], [3.81, 9.864, 5.81], [0.26, 7.015, 9.464], [7.752, 8.13, 11.111], [6.881, 8.574, 13.812], [4.785, 10.167, 13.766], [7.202, 4.192, 7.221], [10.064, 4.243, 5.832], [10.18, 0.354, 14.589], [3.248, 5.468, 10.528], [5.148, 2.332, 8.574], [7.341, 6.294, 5.622], [0.371, 0.977, 8.437], [3.362, 9.452, 14.121], [2.511, 10.018, 12.857], [2.702, 7.331, 5.298], [9.688, 4.899, 7.284], [8.979, 2.593, 8.258], [5.714, 4.137, 5.205], [5.261, 2.098, 11.87], [4.246, 4.433, 11.324], [8.349, 4.844, 9.587], [9.943, 1.676, 7.306], [5.37, 4.946, 13.95], [5.21, 1.019, 7.587], [1.896, 4.512, 10.499], [9.917, 0.638, 23.785], [6.394, 9.876, 15.896], [0.926, 8.32, 14.278], [1.168, 3.032, 21.769], [2.92, 4.449, 22.25], [1.167, 1.786, 23.357], [8.173, 7.031, 23.36], [10.23, 5.635, 18.019], [6.42, 4.45, 22.25], [8.29, 3.246, 19.736], [1.014, 6.66, 16.81], [7.941, 7.869, 19.608], [9.772, 7.03, 19.505], [2.757, 10.215, 17.582], [6.094, 7.202, 19.239], [8.179, 8.28, 21.777], [8.164, 6.678, 17.581], [1.169, 5.559, 21.97], [9.92, 9.695, 22.263], [1.171, 8.281, 21.777], [1.17, 2.841, 19.473], [10.006, 4.302, 20.155], [9.923, 8.327, 23.739], [2.919, 8.329, 23.733], [8.169, 1.784, 23.355], [2.917, 3.082, 23.725], [5.373, 1.831, 15.478], [7.508, 8.176, 16.277], [9.918, 3.08, 23.73], [4.668, 0.311, 21.966], [9.718, 9.511, 20.131], [6.499, 4.328, 20.074], [7.93, 9.161, 18.014], [2.892, 9.316, 20.104], [4.827, 8.792, 19.526], [2.93, 6.386, 17.62], [4.671, 5.563, 21.962], [1.678, 6.469, 19.179], [6.416, 3.08, 23.721], [1.078, 9.327, 18.014], [2.917, 9.697, 22.259], [6.086, 1.17, 17.167], [2.924, 5.886, 23.778], [4.384, 5.222, 18.426], [8.171, 0.307, 21.971], [2.244, 1.468, 18.502], [5.343, 2.871, 17.927], [9.229, 8.455, 15.517], [2.918, 0.641, 23.781], [7.142, 3.83, 15.963], [1.166, 0.309, 21.972], [4.666, 3.037, 21.766], [6.418, 9.698, 22.258], [9.825, 1.812, 19.393], [6.42, 5.887, 23.777], [6.656, 9.545, 20.169], [8.174, 3.032, 21.769], [8.171, 5.56, 21.966], [8.526, 0.329, 19.03], [4.659, 3.584, 19.576], [4.667, 1.787, 23.351], [4.672, 7.033, 23.356], [9.919, 5.885, 23.782], [9.92, 4.447, 22.254], [8.76, 2.94, 14.136], [1.17, 7.032, 23.361], [0.805, 3.909, 17.869], [6.422, 8.329, 23.73], [2.794, 3.929, 20.138], [4.67, 8.285, 21.774], [6.416, 0.64, 23.779], [0.964, 8.282, 19.661], [9.223, 9.113, 13.018], [3.707, 8.166, 17.876], [2.294, 0.056, 10.142], [5.387, 8.498, 9.781], [7.11, 1.604, 19.477], [1.746, 4.616, 13.304], [9.212, 1.239, 12.722], [4.627, 6.43, 14.696], [10.405, 3.389, 11.869], [4.806, -0.048, 18.232], [6.262, 3.085, 14.054], [8.204, 6.488, 13.08], [2.912, 10.012, 15.608], [9.331, 3.018, 16.119], [1.142, 6.203, 14.637], [3.187, 5.781, 15.712], [5.962, 6.824, 16.001], [6.488, 5.189, 17.431], [8.154, 1.247, 17.149], [8.87, 5.022, 11.597], [7.088, 9.337, 9.853], [7.188, 0.78, 13.747], [9.98, 4.976, 15.815]]}, "run_times": ["melt and quench of 2 cells with the learned potential PET-MAD, 64 runs (167 atoms): 2,063 to 5,001 s each on 4 vCPUs (AMD EPYC, Intel Xeon).", "r²SCAN relaxation, 128 runs (167 atoms): 434 to 13,799 s each on 16 vCPUs (AMD EPYC, Intel Xeon).", "HSE06 single point, 4 runs (167 atoms): 563 to 1,136 s each on 16 vCPUs (AMD EPYC, Intel Xeon)."]}